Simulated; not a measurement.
{"formula": "C12H12BN8O4PbRe", "space_group": "P-1", "property": "orbital make-up of the electronic states", "method": {"name": "r²SCAN+rVV10, with Löwdin's projections of the states", "program": "our DFT code", "known_error": "In our tests on 61 crystals, our DFT code and VASP agreed within 0.05 eV on a centre and 1 point on a share nine times in ten, but another choice of orbitals often changes a share by 10 to 60% of itself, and typically moves a centre by 0.1 eV, or by 0.3 for an early metal's d and 0.7 for a metal's p."}, "notes": ["Our DFT code projects the states on free atoms' orbitals, made orthogonal by Löwdin's method, and our own script averages over energy, so counts and shares are approximate.", "A shell's centre is the mean energy of the middle 80% of its filled states, over all its element's atoms, and its marks are the means around their 10% and 90% points. Its count includes its share of the bonds, so a formally empty shell has one too.", "Energies are from the valence-band top, and states are counted down to −12 eV, or −17 for Pb 6s. A shell may have gaps between its marks, so its centre is a mean and needn't be a level. Weight in a distant band can pull a mark far out, and the centre too.", "The shares of the highest filled and the lowest empty state are means over any states that are degenerate with them. Those within 0.3 eV can differ, since a flatter band nearby can outweigh that state.", "The rest of the states lies in shells that aren't named, such as most elements' outer s, or in no orbital, as between the atoms. Most metals' empty p shells aren't projected on, so their neighbours' counts and shares take in part of that weight.", "These states are calculated without spin–orbit coupling, which would split Pb 6p and Re 5d.", "The remaining notes are on the crystal's structure and ground state.", "The gap in r²SCAN+rVV10 is typically 20 to 30% too narrow, by our tests."], "caution": "Some of these results are doubtful; see the notes after them.", "values": {"filled_shells": {"Pb 6s": {"electrons_per_atom": 1.9, "centre_eV": -5.32, "lower_mark_eV": -8.4, "upper_mark_eV": -0.8}, "Pb 6p": {"electrons_per_atom": 1.1, "centre_eV": -2.92, "lower_mark_eV": -6.6, "upper_mark_eV": -1.0}, "Re 5d": {"electrons_per_atom": 3.9, "centre_eV": -5.12, "lower_mark_eV": -5.7, "upper_mark_eV": -4.6}, "B 2p": {"electrons_per_atom": 1.5, "centre_eV": -6.83, "lower_mark_eV": -10.1, "upper_mark_eV": -4.4}, "C 2p": {"electrons_per_atom": 2.7, "centre_eV": -4.9, "lower_mark_eV": -9.7, "upper_mark_eV": -0.4}, "O 2p": {"electrons_per_atom": 4.7, "centre_eV": -2.96, "lower_mark_eV": -5.4, "upper_mark_eV": -1.5}, "N 2p": {"electrons_per_atom": 3.6, "centre_eV": -4.88, "lower_mark_eV": -10.0, "upper_mark_eV": -1.6}, "H 1s": {"electrons_per_atom": 0.7, "centre_eV": -6.62, "lower_mark_eV": -9.8, "upper_mark_eV": -4.6}}, "shares_within_0.3_eV_of_the_valence_band_top_percent": {"C 2p": 91, "N 2p": 7, "O 2p": 1, "the rest": 1}, "shares_within_0.3_eV_of_the_conduction_band_bottom_percent": {"Re 5d": 48, "O 2p": 43, "Pb 6p": 2, "C 2p": 1, "N 2p": 1, "H 1s": 1, "the rest": 4}, "shares_of_the_highest_filled_state_percent": {"C 2p": 93, "N 2p": 6, "O 2p": 1, "the rest": 1}, "shares_of_the_lowest_empty_state_percent": {"Re 5d": 47, "O 2p": 41, "Pb 6p": 4, "H 1s": 1, "C 2p": 1, "N 2p": 1, "the rest": 5}}, "structure": {"cell": {"a": 8.488, "b": 10.141, "c": 10.98, "alpha": 74.12, "beta": 78.43, "gamma": 70.21}, "sites": [["Pb", "2i", 0.092, 0.3564, 0.1509], ["Re", "2i", 0.4605, 0.4413, 0.8539], ["B", "2i", 0.2769, 0.0815, 0.6928], ["C", "2i", 0.0047, 0.7759, 0.1969], ["C", "2i", 0.0562, 0.7285, 0.0862], ["C", "2i", 0.1133, 0.8951, 0.7698], ["C", "2i", 0.1617, 0.1978, 0.4736], ["C", "2i", 0.2066, 0.7675, 0.6274], ["C", "2i", 0.2103, 0.1593, 0.9105], ["C", "2i", 0.2111, 0.4013, 0.4239], ["C", "2i", 0.2778, 0.3273, 0.5351], ["C", "2i", 0.2877, 0.8699, 0.5963], ["C", "2i", 0.2984, 0.9909, 0.2203], ["C", "2i", 0.4371, 0.8964, 0.2734], ["C", "2i", 0.4577, 0.1145, 0.2278], ["O", "2i", 0.2463, 0.4986, 0.9088], ["O", "2i", 0.4317, 0.4457, 0.1335], ["O", "2i", 0.4805, 0.4385, 0.6949], ["O", "2i", 0.4484, 0.7314, 0.0657], ["N", "2i", 0.0802, 0.2308, 0.9803], ["N", "2i", 0.0964, 0.7852, 0.7364], ["N", "2i", 0.1377, 0.3196, 0.3863], ["N", "2i", 0.1656, 0.152, 0.8015], ["N", "2i", 0.2254, 0.9523, 0.6866], ["N", "2i", 0.2476, 0.1955, 0.5664], ["N", "2i", 0.312, 0.1275, 0.1926], ["N", "2i", 0.4612, 0.0244, 0.7215], ["H", "2i", 0.0494, 0.9334, 0.8542], ["H", "2i", 0.0726, 0.7651, 0.2741], ["H", "2i", 0.1201, 0.1091, 0.4717], ["H", "2i", 0.1802, 0.6696, 0.0495], ["H", "2i", 0.1942, 0.9682, 0.1978], ["H", "2i", 0.2132, 0.5065, 0.3687], ["H", "2i", 0.2212, 0.6828, 0.5806], ["H", "2i", 0.3374, 0.1135, 0.9356], ["H", "2i", 0.3405, 0.3591, 0.5933], ["H", "2i", 0.383, 0.8909, 0.5192], ["H", "2i", 0.4713, 0.7812, 0.3047], ["H", "2i", 0.5055, 0.2035, 0.2169]], "relaxed_in": "r²SCAN+rVV10", "starting_structure": "a measured one from the Crystallography Open Database"}, "ground_state": {"method": "r²SCAN+rVV10", "program": "our DFT code", "energy_above_hull_meV_per_atom": 177, "magnetic_order": "none"}, "notes_on_the_results": {"notes": ["What a shell has below the lowest energy that is counted, as in the 2s bands of N, O and F, is left out, so its count can be short. That limit may run through a band here, so the marks and centres of B 2p and N 2p may depend on it."]}, "run_times": {"this_property": ["Our DFT code, r²SCAN+rVV10 single point with density of states (78 atoms, 36 k-points, 252-point k-mesh for the density of states): 6.0 min on 16 vCPUs (AMD EPYC)."]}}